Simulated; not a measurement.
{"formula": "CsCdRuBr6", "space_group": "C2", "property": "electric field gradients and quadrupole couplings", "method": {"name": "r²SCAN+rVV10", "program": "dft", "known_error": "In our tests on 74 crystals, none a known magnet or with a U, 83 quadrupole couplings lay typically 10% from the measured ones, but small ones can be far off, and in four salts with nearly degenerate d orbitals Fe's Mössbauer splittings were mostly 1.6 to 3 times too large."}, "notes": ["The gradients are for atoms at rest. Vzz is the tensor's principal value of largest size. A coupling is the size of eQVzz/h, for the isotope's tabulated quadrupole moment Q (Stone, IAEA, INDC(NDS)-0833, 2021). A site's number counts its element's sites in the structure's order.", "The gradients are those of the magnetic state, whose order, uneven filling of the orbitals or slight distortion can give a site a gradient or an asymmetry that the structure's symmetry forbids. Where it makes a site's atoms differ, the largest is given. An NQR line leaves out the hyperfine field of that order, which would split it.", "The remaining notes are on the crystal's structure and ground state.", "Without a U, the gap in r²SCAN+rVV10 of a compound with moments on an open d shell can be several times too narrow.", "r²SCAN+rVV10 can choose the wrong magnetic order, or give one to a crystal that really has none."], "caution": "Some of these results are doubtful; see the notes after them.", "structure": {"cell": {"a": 17.412, "b": 11.737, "c": 6.879, "beta": 112.81}, "sites": [["Cs", "2a", 0, 0, 0], ["Cs", "2b", 0, 0.4771, 0.5], ["Cd", "4c", 0.2469, 0.8202, 0.7284], ["Ru", "4c", 0.2488, 0.1556, 0.7635], ["Br", "4c", 0.154, 0.292, 0.8465], ["Br", "4c", 0.1557, 0.1673, 0.38], ["Br", "4c", 0.1574, 0.6612, 0.8495], ["Br", "4c", 0.1581, 0.5074, 0.2941], ["Br", "4c", 0.1591, 0.9971, 0.8036], ["Br", "4c", 0.1617, 0.8084, 0.2992]], "relaxed_in": "r²SCAN+rVV10", "starting_structure": "a calculated one from the Alexandria database"}, "values": {"sites": {"Cs1": {"Vzz_1e21_V_per_m2": -6.78, "asymmetry": 0.21, "isotope": "133Cs", "quadrupole_coupling_size_MHz": 0.562, "highest_NQR_line_MHz": 0.12}, "Cs2": {"Vzz_1e21_V_per_m2": -5.93, "asymmetry": 0.09, "isotope": "133Cs", "quadrupole_coupling_size_MHz": 0.491, "highest_NQR_line_MHz": 0.105}, "Cd": {"Vzz_1e21_V_per_m2": 2.21, "asymmetry": 0.47}, "Ru": {"Vzz_1e21_V_per_m2": 16.6, "asymmetry": 0.38, "isotope": "101Ru", "quadrupole_coupling_size_MHz": 184, "highest_NQR_line_MHz": 53.8}, "Br1": {"Vzz_1e21_V_per_m2": 28.3, "asymmetry": 0.75, "Vzz_axis": "towards a neighbouring Ru", "isotope": "79Br", "quadrupole_coupling_size_MHz": 211, "highest_NQR_line_MHz": 115}, "Br2": {"Vzz_1e21_V_per_m2": 27.0, "asymmetry": 0.73, "Vzz_axis": "towards a neighbouring Ru", "isotope": "79Br", "quadrupole_coupling_size_MHz": 201, "highest_NQR_line_MHz": 109}, "Br3": {"Vzz_1e21_V_per_m2": 28.6, "asymmetry": 0.89, "Vzz_axis": "towards a neighbouring Ru", "isotope": "79Br", "quadrupole_coupling_size_MHz": 213, "highest_NQR_line_MHz": 120}, "Br4": {"Vzz_1e21_V_per_m2": 27.9, "asymmetry": 0.72, "Vzz_axis": "towards a neighbouring Ru", "isotope": "79Br", "quadrupole_coupling_size_MHz": 208, "highest_NQR_line_MHz": 113}, "Br5": {"Vzz_1e21_V_per_m2": 28.0, "asymmetry": 0.88, "Vzz_axis": "towards a neighbouring Ru", "isotope": "79Br", "quadrupole_coupling_size_MHz": 209, "highest_NQR_line_MHz": 117}, "Br6": {"Vzz_1e21_V_per_m2": 27.2, "asymmetry": 0.87, "Vzz_axis": "towards a neighbouring Ru", "isotope": "79Br", "quadrupole_coupling_size_MHz": 203, "highest_NQR_line_MHz": 113}}}, "ground_state": {"method": "r²SCAN+rVV10", "program": "dft", "energy_above_hull_meV_per_atom": 70, "magnetic_order": "ferromagnetic", "kind_of_order_is_decided_in_this_method": false}, "notes_on_the_results": {"notes": ["By Löwdin's projections, Br1's p orbital along the axis of Vzz holds 1.63 electrons, and the two across it 1.89 each on average; Br3's p orbital along the axis of Vzz holds 1.63 electrons, and the two across it 1.89 each on average; Br5's p orbital along the axis of Vzz holds 1.63 electrons, and the two across it 1.89 each on average. These counts move charge from anions to cations, so they compare only between sites with like neighbours, and to about 0.03 electron. In our tests such counts followed large changes of a gradient, but not always those of about 10%.", "Where the asymmetry is near 1, Vzz's sign and axis say little.", "The remaining notes are on the crystal's structure and ground state.", "The crystal's relaxation began in space group P312 with 9 atoms in the primitive cell, and didn't keep that symmetry.", "The ground state leaves out spin–orbit coupling, which is strong on Ru, and can change or remove the moments, and with them the order and any gap."]}, "run_times": {"this_property": ["r²SCAN+rVV10 single point with electric field gradients (36 atoms, 48 k-points, spin-polarised): 8.9 min on 16 vCPUs (Intel Xeon).", "r²SCAN+rVV10 single point (36 atoms, 48 k-points, spin-polarised): 7.0 min on 16 vCPUs (Intel Xeon).", "Together these used 4.2 vCPU-hours."]}}